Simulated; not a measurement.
{"fragment": "CH3C", "formula": "C2H3", "face": "CoSi₂(111)", "about": "Part of a network of reactions for the thermal atomic layer deposition of CoSi2 on itself. The slab was cut from the crystal at rev-vdW-DF2's lattice (a = 5.349 Å), and is 10.7 Å thick, with its lowest 50% of atoms held and Si outermost. In rev-vdW-DF2 it had the lowest surface energy of 18 endings of 9 low-index faces that aren't polar, each in its smallest cell, at chemical potentials midway between those of the film's equilibria with its two neighbouring solids. In rev-vdW-DF2's tests of this slab with Cl, CO and an adatom, a finer k-mesh than the energies' moved an energy of adsorption by up to 0.02 eV (1.6%), a wider cell (where the site was the same) by 0.01 eV (1.2%), and more held layers by 0.09 eV (7.5%), where the percentages are of those energies' mean size.", "method": "Plane-wave PAW DFT. rev-vdW-DF2 made the structures and vibrations, from starts that learned potentials proposed, and r²SCAN+rVV10, optB88-vdW and RPBE are single points on those structures. optB88-vdW is close kin to rev-vdW-DF2, so their agreement shows little, and RPBE has no dispersion, so it binds large fragments too weakly. A star marks what is adsorbed. Each fragment is alone in its cell on a clean face, where a film that grows is crowded and rough. Energies are electronic, with no zero-point energy unless they say so. The slab is Co36Si72, with its lowest 54 atoms held, in a cell of 1.12 nm² by 27.5 Å, with a dipole correction. Its k-mesh is 2×2 shifted for structures and 3×3 shifted for energies, which are extrapolated from a Gaussian smearing of 0.2 eV. Each energy had a search for lower electronic states. rev-vdW-DF2's also tested for a magnet, and the other methods have spin only where it found one. Free molecules and solids were relaxed in rev-vdW-DF2 too, in cells and meshes of their own, and each method has one cutoff for them and the slab. Atoms count as bonded within 1.22 times the sum of their covalent radii plus 0.1 Å, and hollows of different stacking aren't told apart. Wavenumbers are with the slab held still, so by the reduced mass the stretch of a bond to one of its atoms is too low, by up to about half where that atom is much the lighter.", "search": "The learned potential PET-MAD relaxed 40 starts, which were made by docking it at random sites. It then tried 16 changes to the lowest. Another learned potential relaxed 96 more starts. DFT relaxed 4 of the proposed structures.", "known_errors": ["Against 9 binding energies of H, O and small molecules on Ru, Rh and Ir, derived from measurements, the mean absolute error was 0.33 eV (29% of the mean size) in rev-vdW-DF2, 0.49 (43%) in r²SCAN+rVV10, 0.33 (29%) in optB88-vdW and 0.29 (25%) in RPBE. In rev-vdW-DF2, all of them were too strong. RPBE's error is mostly that of NH₃ and two alkanes, which it binds too weakly or not at all. In rev-vdW-DF2, 7 differences between them of over 0.2 eV (0.61 on average) were 25% off, and 100% had the right sign. So rev-vdW-DF2 missed our pass mark (0.2 eV and 25%, with differences under 50% off and 85% right in sign). Trends between faces are barely tested. No measured case had a halogen, a precursor or a large ligand, or was on Mo or a compound.", "A random 75 early fragments were searched again, about three times as hard and from another seed. In rev-vdW-DF2 that found a state over 0.1 eV lower (3% of a mean formation energy) in 6 of them, by at most 0.8 eV. The larger ones among them had had about 50 to 65 starts on PET-MAD, where later ones have 112."], "formation_energy_eV": {"reaction": "2 CH4(g) → CH3C* + 2.5 H2(g)", "rev-vdW-DF2": 2.39, "r²SCAN+rVV10": 2.53, "optB88-vdW": 2.4, "RPBE": 2.95, "range": "0.56 eV, 22% of their mean size (0.14 eV without RPBE)", "signs": "agree"}, "in_rev-vdW-DF2": {"bonded": "C to 1 Co and 1 Si", "bonds_to_the_slab_Å": {"C1–Co(s)": [1.79], "C1–Si(s)": [1.85]}, "own_bonds_Å": {"C1–C2": 1.47, "C2–H3": 1.1, "C2–H4": 1.11, "C2–H5": 1.11}, "bader_charge_e": -0.77, "bader_charges_e": {"C1": -0.91, "C2": 0.03, "H3": 0.02, "H4": 0.05, "H5": 0.05}, "work_function_eV": {"clean": 5.15, "with_it": 4.61}, "d_band_centre_of_the_bonded_atoms_when_clean_eV": -1.26, "largest_move_of_a_slab_atom_Å": 0.23, "wavenumbers_cm-1": "71 110 169 337 432 462 909 988 1184 1311 1394 1397 2897 2943 2979", "poses_and_their_eV_above_it_on_the_structures_mesh": [["C to 1 Co and 1 Si", 0.0], ["C to 1 Co and 2 Si", 0.18], ["C to 2 Co and 2 Si", 0.34]], "structure_Å": "C1 0.00 0.00 1.15; C2 0.27 0.15 2.59; H3 1.20 0.71 2.80; H4 -0.57 0.66 3.08; H5 0.34 -0.84 3.06; Co(s) 0.69 0.39 -0.45; Si(s) -1.34 -0.78 0.14"}, "run_times": ["a search for a fragment's poses with the learned potential PET-MAD (113 atoms): 216 s on 16 vCPUs (AMD EPYC).", "relaxations with a learned potential, and not DFT (113 atoms): 13 s on one shared H100.", "rev-vdW-DF2 relaxation of a slab, 5 runs (108 to 113 atoms): 32 to 184 s each on 16 vCPUs (AMD EPYC).", "rev-vdW-DF2 single point on a slab, with a search for lower electronic states, 3 runs (108 to 113 atoms): 19 to 312 s each on 16 vCPUs (AMD EPYC).", "r²SCAN+rVV10 single point on a slab, with a search for lower electronic states, 2 runs (108 to 113 atoms): 115 to 234 s each on 16 vCPUs (AMD EPYC).", "optB88-vdW single point on a slab, with a search for lower electronic states, 2 runs (108 to 113 atoms): 45 to 68 s each on 16 vCPUs (AMD EPYC).", "RPBE single point on a slab, with a search for lower electronic states, 2 runs (108 to 113 atoms): 34 to 40 s each on 16 vCPUs (AMD EPYC).", "rev-vdW-DF2 force constants of an adsorbate by finite differences in the DFT code (113 atoms): 634 s on 16 vCPUs (AMD EPYC)."]}